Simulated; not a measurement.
{"material": "amorphous Al₀.₇Si₀.₃O₁.₆₅ on Si", "family": "amorphous insulators on silicon, germanium and other cubic channels", "design": {"channel": "Si", "host": "Al", "guest": "Si", "share": 0.3, "nitrogen": 0}, "what": "one periodic stack of amorphous Al₀.₇Si₀.₃O₁.₆₅ and Si(001), with two interfaces", "formula": "Al36O100Si103", "method": "A stack is periodic, with two abrupt interfaces on Si(001), and has no native oxide, interlayer, hydrogen or fixed charge. The insulator has just enough extra anions to take the electrons of the faces' cut bonds. The insulator was melted and quenched between the faces by the learned potential PET-MAD, with every mass set to 25 u, under restraints that keep the channel whole, its back bonds free of anions, the anions apart and the film unpolarised. Then r²SCAN relaxed it for up to about eight steps at one k-point, with the channel's inner planes held, and lined up the two sides by the potentials at their atoms. The insulator's edges are medians over 6 cells of the glass alone, which PET-MAD quenched and r²SCAN relaxed. They are from PBE0 with 1/ε∞ of exact exchange, in one snapshot of PET-MAD's zero-point and 300 K vibrations. The channel's edges are HSE06's at r²SCAN's lattice, with the valence edge raised as spin–orbit coupling raises r²SCAN's. The code is our DFT code, but for the channel's lattice and spin–orbit shift and the glass's ε∞, which are VASP's.", "check_against_measurements": {"summary": "This method failed its check, against internal photoemission from one group on 12 channels and photoemission from seven groups on silicon. Between channels, a change in the insulator's conduction edge over the channel's valence edge was 0.68 eV off (root mean square), where 0.5 was allowed and predicting no change gives 0.70. A change of insulator was 0.69 eV off for electrons, against 0.64, and 0.87 for holes, against 0.92. Without silica, both were about twice as far off as predicting no change. Against internal photoemission, the conduction edges of insulators other than silica lay 0.5 eV too low on silicon, on average, and 0.5 eV too high on germanium. Barriers for holes were 0.7 eV too high on average, and Al₂O₃'s and HfO₂'s on silicon 0.9 to 2.3 eV too high. Nine of the alloy channels weren't compared, SiGe among them. The channel's gap, which the barrier for electrons subtracts, is unchecked, as are the density, the permittivity and the bonds.", "properties": {}}, "caveats": ["The potential feels no long-range field, and it sets where the ions near the interface end up, and so the interface's dipole. Melting eight pairs again in r²SCAN moved their mean barriers by up to 0.7 eV, and the standard errors leave that out.", "A stack has a gap if r²SCAN gives it over 0.3 eV at its one k-point. The others are averaged in, and the mean is unsound if they are the majority.", "By our own rule, a cell is partly crystallised if its cations' strongest Bragg peak is over half a perfect crystal's. Glassy ones have 0.15 to 0.4 of it, and some lie between.", "The hybrid's gaps of these glasses can miss those of real films by about 2 eV either way. Silica's is 9.9 eV against a measured 8.9 (Afanas'ev and Stesmans, 2000)."], "why_null": "On silicon, melts by this potential put the conduction edges of Al₂O₃, AlN and ZrO₂ 0.9 to 1.7 eV below those from internal photoemission, so such melts' barriers are left null where the cations are mostly Al or mostly Zr.", "against_photoemission": "This very pair wasn't compared. In the check's Al₂O₃ on Si, the insulator's conduction edge over the channel's valence edge is 1.37 eV below the median of 4 series of measurements (whose values span 0.6 eV), and the barrier for holes is 1.87 eV above the median of 6 series of measurements (whose values span 1.0 eV). This design may miss by another amount.", "this_stack": {"electron_barrier_ev": null, "hole_barrier_ev": null, "r2scan_gap_at_one_k_point_ev": 1.203}, "mean_of_all_stacks": {"electron_barrier_ev": null, "hole_barrier_ev": null, "percent_with_a_gap": 100.0}, "partly_crystallised": false, "strongest_bragg_peak_of_the_cations": 0.283, "mean_atom_of_the_channel_faces": {"bonds_to_insulator_anions": 2.0, "bonds_to_insulator_cations": 0.0, "bonds_along_the_face": 0.0, "share_with_under_four_bonds": 0.0}, "largest_force_left_ev_angstrom": 0.072, "quench_ps": 14.1, "structure_from_learned_potential": {"lattice_angstrom": [[10.88, 0.0, 0.0], [0.0, 10.88, 0.0], [0.0, 0.0, 32.152]], "sites_fractional": [["Si", 0.9768, 0.9795, 0.4203], ["Si", 0.2758, 0.2728, 0.4271], ["Si", 0.9731, 0.4705, 0.4276], ["Si", 0.2772, 0.7668, 0.4271], ["Si", 0.4856, 0.9714, 0.4231], ["Si", 0.7646, 0.2679, 0.4192], ["Si", 0.4834, 0.4848, 0.4194], ["Si", 0.7699, 0.7686, 0.4248], ["Si", 0.124, 0.3721, 0.385], ["Si", 0.3754, 0.122, 0.3845], ["Si", 0.1295, 0.8712, 0.3838], ["Si", 0.3729, 0.6277, 0.3803], ["Si", 0.6263, 0.3782, 0.3784], ["Si", 0.8725, 0.1227, 0.3787], ["Si", 0.6264, 0.8686, 0.3804], ["Si", 0.8767, 0.6213, 0.3841], ["Si", 0.0024, 0.25, 0.3393], ["Si", 0.2493, 0.0004, 0.3403], ["Si", 0.0024, 0.7472, 0.3405], ["Si", 0.2453, 0.4994, 0.3399], ["Si", 0.4987, 0.2468, 0.3393], ["Si", 0.7462, 0.9984, 0.3378], ["Si", 0.5, 0.7479, 0.3379], ["Si", 0.7526, 0.5041, 0.3384], ["Si", 0.125, 0.125, 0.2961], ["Si", 0.375, 0.375, 0.2961], ["Si", 0.125, 0.625, 0.2961], ["Si", 0.375, 0.875, 0.2961], ["Si", 0.625, 0.125, 0.2961], ["Si", 0.875, 0.375, 0.2961], ["Si", 0.625, 0.625, 0.2961], ["Si", 0.875, 0.875, 0.2961], ["Si", 0.0, 0.0, 0.2538], ["Si", 0.25, 0.25, 0.2538], ["Si", 0.0, 0.5, 0.2538], ["Si", 0.25, 0.75, 0.2538], ["Si", 0.5, 0.0, 0.2538], ["Si", 0.75, 0.25, 0.2538], ["Si", 0.5, 0.5, 0.2538], ["Si", 0.75, 0.75, 0.2538], ["Si", 0.125, 0.375, 0.2115], ["Si", 0.375, 0.125, 0.2115], ["Si", 0.125, 0.875, 0.2115], ["Si", 0.375, 0.625, 0.2115], ["Si", 0.625, 0.375, 0.2115], ["Si", 0.875, 0.125, 0.2115], ["Si", 0.625, 0.875, 0.2115], ["Si", 0.875, 0.625, 0.2115], ["Si", 0.0, 0.25, 0.1692], ["Si", 0.25, 0.0, 0.1692], ["Si", 0.0, 0.75, 0.1692], ["Si", 0.25, 0.5, 0.1692], ["Si", 0.5, 0.25, 0.1692], ["Si", 0.75, 0.0, 0.1692], ["Si", 0.5, 0.75, 0.1692], ["Si", 0.75, 0.5, 0.1692], ["Si", 0.125, 0.125, 0.1269], ["Si", 0.375, 0.375, 0.1269], ["Si", 0.125, 0.625, 0.1269], ["Si", 0.375, 0.875, 0.1269], ["Si", 0.625, 0.125, 0.1269], ["Si", 0.875, 0.375, 0.1269], ["Si", 0.625, 0.625, 0.1269], ["Si", 0.875, 0.875, 0.1269], ["Si", 0.0076, 1.0, 0.0818], ["Si", 0.2382, 0.2541, 0.0822], ["Si", 0.0009, 0.499, 0.0823], ["Si", 0.2482, 0.7497, 0.0842], ["Si", 0.4998, 0.0043, 0.0857], ["Si", 0.7553, 0.2483, 0.0811], ["Si", 0.5023, 0.4972, 0.087], ["Si", 0.7511, 0.7515, 0.0878], ["Si", 0.1206, 0.3838, 0.0334], ["Si", 0.3661, 0.1203, 0.0439], ["Si", 0.1409, 0.878, 0.0373], ["Si", 0.3754, 0.6175, 0.046], ["Si", 0.6255, 0.3835, 0.0421], ["Si", 0.8871, 0.1241, 0.0367], ["Si", 0.6373, 0.8835, 0.0469], ["Si", 0.8692, 0.6297, 0.0445], ["Si", 0.0087, 0.2448, 0.9875], ["Si", 0.3178, 0.956, 0.9942], ["Si", 0.9829, 0.7685, 0.0047], ["Si", 0.2858, 0.4907, 0.9937], ["Si", 0.4701, 0.2735, 0.0085], ["Si", 0.7771, 0.9717, 0.9982], ["Si", 0.5129, 0.7453, 0.0134], ["Si", 0.7135, 0.5453, 0.0013], ["O", 0.9764, 0.1351, 0.8887], ["O", 0.2303, 0.5346, 0.6926], ["Al", 0.4359, 0.2741, 0.7725], ["Al", 0.9728, 0.5527, 0.5237], ["Al", 0.7282, 0.4627, 0.5734], ["O", 0.7194, 0.7244, 0.4691], ["O", 0.9378, 0.7427, 0.6148], ["Al", 0.224, 0.2524, 0.6954], ["O", 0.9338, 0.1437, 0.6984], ["Al", 0.0523, 0.0321, 0.5779], ["Si", 0.6173, 0.6452, 0.8543], ["O", 0.594, 0.9602, 0.6589], ["O", 0.9571, 0.0155, 0.6224], ["O", 0.5284, 0.54, 0.4633], ["Al", 0.0637, 0.6419, 0.7808], ["O", 0.0386, 0.6944, 0.9639], ["O", 0.7286, 0.8042, 0.7496], ["O", 0.3918, 0.9501, 0.8517], ["O", 0.0104, 0.0238, 0.7622], ["Al", 0.3697, 0.4726, 0.7079], ["O", 0.7364, 0.5468, 0.6238], ["Al", 0.9048, 0.4693, 0.771], ["Al", 0.2762, 0.3333, 0.5202], ["Si", 0.8357, 0.2333, 0.7308], ["O", 0.3177, 0.9955, 0.9464], ["O", 0.6696, 0.5552, 0.889], ["Al", 0.0268, 0.4708, 0.866], ["O", 0.916, 0.2809, 0.9503], ["Si", 0.6537, 0.1012, 0.49], ["O", 0.7628, 0.323, 0.699], ["O", 0.1337, 0.8623, 0.6062], ["O", 0.3903, 0.0611, 0.7593], ["O", 0.3362, 0.5321, 0.8681], ["O", 0.6934, 0.243, 0.9138], ["O", 0.0302, 0.8598, 0.9043], ["O", 0.5152, 0.1363, 0.607], ["O", 0.4089, 0.678, 0.5393], ["O", 0.5194, 0.7116, 0.6308], ["O", 0.2175, 0.6469, 0.7846], ["O", 0.8824, 0.6545, 0.9022], ["O", 0.9988, 0.9159, 0.542], ["Al", 0.3143, 0.9769, 0.7204], ["O", 0.3821, 0.2696, 0.5595], ["Al", 0.7233, 0.7093, 0.5224], ["O", 0.5083, 0.1107, 0.8961], ["O", 0.2764, 0.2658, 0.6459], ["O", 0.9719, 0.2677, 0.6184], ["Al", 0.1137, 0.219, 0.9079], ["O", 0.105, 0.6123, 0.8906], ["O", 0.3453, 0.3161, 0.7263], ["Al", 0.6009, 0.3298, 0.6984], ["O", 0.3811, 0.3764, 0.985], ["O", 0.7139, 0.0091, 0.9546], ["Si", 0.0396, 0.0398, 0.7144], ["O", 0.8771, 0.8719, 0.433], ["O", 0.5099, 0.1844, 0.8137], ["Si", 0.3375, 0.7077, 0.7659], ["Si", 0.4312, 0.447, 0.8425], ["Al", 0.0047, 0.8696, 0.6414], ["O", 0.8813, 0.6824, 0.5359], ["O", 0.8763, 0.4208, 0.8852], ["O", 0.8676, 0.3658, 0.4362], ["O", 0.2904, 0.7531, 0.8868], ["O", 0.0082, 0.5214, 0.6549], ["Al", 0.7441, 0.0878, 0.8048], ["O", 0.3841, 0.3765, 0.4294], ["O", 0.9838, 0.7781, 0.7809], ["O", 0.544, 0.5501, 0.8197], ["Al", 0.0068, 0.7648, 0.5635], ["O", 0.3389, 0.9435, 0.6655], ["O", 0.3811, 0.872, 0.4381], ["Al", 0.5966, 0.5854, 0.6552], ["O", 0.78, 0.5017, 0.9582], ["Si", 0.3984, 0.7987, 0.8553], ["Al", 0.9929, 0.2988, 0.5673], ["Al", 0.8835, 0.6123, 0.6439], ["O", 0.0152, 0.5113, 0.4744], ["Al", 0.7245, 0.8475, 0.8006], ["Al", 0.2703, 0.9474, 0.6141], ["Si", 0.8004, 0.5306, 0.9102], ["O", 0.627, 0.6219, 0.7088], ["O", 0.5463, 0.1875, 0.6857], ["O", 0.4158, 0.8394, 0.9903], ["Al", 0.891, 0.1546, 0.6422], ["O", 0.0144, 0.0444, 0.4635], ["O", 0.753, 0.133, 0.7536], ["Al", 0.5814, 0.5349, 0.7618], ["O", 0.8803, 0.8661, 0.9866], ["Al", 0.4696, 0.0289, 0.8059], ["Al", 0.4993, 0.7668, 0.5735], ["Al", 0.3569, 0.0491, 0.8983], ["Si", 0.6013, 0.1055, 0.6483], ["O", 0.8467, 0.9525, 0.8126], ["Al", 0.0692, 0.9992, 0.8795], ["O", 0.2433, 0.2512, 0.476], ["O", 0.2358, 0.7043, 0.4706], ["O", 0.8935, 0.4323, 0.5539], ["O", 0.6956, 0.2146, 0.4602], ["O", 0.5762, 0.1627, 0.5274], ["Si", 0.5305, 0.2304, 0.5686], ["O", 0.1837, 0.0917, 0.7097], ["O", 0.9048, 0.3145, 0.7653], ["O", 0.2063, 0.0985, 0.8854], ["O", 0.0908, 0.9418, 0.8304], ["O", 0.5218, 0.7406, 0.8754], ["O", 0.5309, 0.1769, 0.978], ["O", 0.7479, 0.1943, 0.8442], ["O", 0.4067, 0.884, 0.5944], ["Si", 0.0891, 0.4841, 0.6949], ["O", 0.563, 0.3757, 0.7509], ["O", 0.7195, 0.7185, 0.8303], ["O", 0.4108, 0.7623, 0.8065], ["Al", 0.5943, 0.228, 0.8652], ["O", 0.2736, 0.5661, 0.9482], ["O", 0.1562, 0.325, 0.559], ["Si", 0.7566, 0.6783, 0.7273], ["O", 0.0937, 0.3393, 0.7042], ["O", 0.3318, 0.4841, 0.5157], ["O", 0.6171, 0.3479, 0.5778], ["O", 0.6378, 0.8039, 0.5534], ["O", 0.9828, 0.1481, 0.5446], ["O", 0.7652, 0.5587, 0.7622], ["O", 0.7725, 0.028, 0.5051], ["O", 0.6465, 0.5605, 0.5374], ["O", 0.2071, 0.0805, 0.5896], ["Si", 0.0103, 0.7201, 0.9155], ["O", 0.1218, 0.3578, 0.8826], ["Si", 0.2585, 0.6109, 0.9009], ["Al", 0.4919, 0.5509, 0.5145], ["O", 0.5563, 0.0166, 0.465], ["Al", 0.2567, 0.634, 0.5181], ["O", 0.037, 0.9096, 0.6916], ["O", 0.6081, 0.6499, 0.988], ["O", 0.129, 0.1942, 0.9621], ["O", 0.9914, 0.5275, 0.8149], ["O", 0.4236, 0.591, 0.746], ["Al", 0.8495, 0.2431, 0.8998], ["Al", 0.2537, 0.238, 0.5956], ["O", 0.0162, 0.5459, 0.7374], ["O", 0.3655, 0.3854, 0.804], ["O", 0.1086, 0.6401, 0.5443], ["O", 0.5121, 0.3641, 0.8713], ["Al", 0.4757, 0.8674, 0.6461], ["O", 0.7373, 0.1448, 0.6358], ["O", 0.3178, 0.8216, 0.7351], ["Si", 0.9887, 0.9176, 0.7968], ["Al", 0.9295, 0.0331, 0.5084], ["Al", 0.6165, 0.1245, 0.9388], ["O", 0.6205, 0.9701, 0.8068], ["O", 0.5081, 0.4547, 0.673], ["O", 0.848, 0.6884, 0.6896]]}, "structure_after_r2scan": {"lattice_angstrom": [[10.88, 0.0, 0.0], [0.0, 10.88, 0.0], [0.0, 0.0, 32.152]], "sites_fractional": [["Si", 0.9744, 0.9762, 0.4188], ["Si", 0.2738, 0.2684, 0.4251], ["Si", 0.9725, 0.4645, 0.4256], ["Si", 0.2745, 0.7642, 0.4255], ["Si", 0.4813, 0.9675, 0.4212], ["Si", 0.7619, 0.2656, 0.4187], ["Si", 0.4794, 0.4802, 0.418], ["Si", 0.7691, 0.7657, 0.4233], ["Si", 0.1233, 0.3687, 0.3838], ["Si", 0.3738, 0.1191, 0.3834], ["Si", 0.1276, 0.8694, 0.3831], ["Si", 0.3707, 0.6247, 0.3797], ["Si", 0.6249, 0.3761, 0.3781], ["Si", 0.8696, 0.1203, 0.3785], ["Si", 0.6251, 0.8663, 0.38], ["Si", 0.8764, 0.6186, 0.3837], ["Si", 0.9996, 0.2476, 0.3387], ["Si", 0.2478, 0.9984, 0.3394], ["Si", 0.0008, 0.7457, 0.3399], ["Si", 0.244, 0.4975, 0.339], ["Si", 0.4975, 0.2454, 0.3388], ["Si", 0.7443, 0.9967, 0.3373], ["Si", 0.4985, 0.7461, 0.3375], ["Si", 0.7514, 0.5024, 0.338], ["Si", 0.125, 0.125, 0.2961], ["Si", 0.375, 0.375, 0.2961], ["Si", 0.125, 0.625, 0.2961], ["Si", 0.375, 0.875, 0.2961], ["Si", 0.625, 0.125, 0.2961], ["Si", 0.875, 0.375, 0.2961], ["Si", 0.625, 0.625, 0.2961], ["Si", 0.875, 0.875, 0.2961], ["Si", 0.0, 0.0, 0.2538], ["Si", 0.25, 0.25, 0.2538], ["Si", 0.0, 0.5, 0.2538], ["Si", 0.25, 0.75, 0.2538], ["Si", 0.5, 0.0, 0.2538], ["Si", 0.75, 0.25, 0.2538], ["Si", 0.5, 0.5, 0.2538], ["Si", 0.75, 0.75, 0.2538], ["Si", 0.125, 0.375, 0.2115], ["Si", 0.375, 0.125, 0.2115], ["Si", 0.125, 0.875, 0.2115], ["Si", 0.375, 0.625, 0.2115], ["Si", 0.625, 0.375, 0.2115], ["Si", 0.875, 0.125, 0.2115], ["Si", 0.625, 0.875, 0.2115], ["Si", 0.875, 0.625, 0.2115], ["Si", 0.0, 0.25, 0.1692], ["Si", 0.25, 0.0, 0.1692], ["Si", 0.0, 0.75, 0.1692], ["Si", 0.25, 0.5, 0.1692], ["Si", 0.5, 0.25, 0.1692], ["Si", 0.75, 0.0, 0.1692], ["Si", 0.5, 0.75, 0.1692], ["Si", 0.75, 0.5, 0.1692], ["Si", 0.125, 0.125, 0.1269], ["Si", 0.375, 0.375, 0.1269], ["Si", 0.125, 0.625, 0.1269], ["Si", 0.375, 0.875, 0.1269], ["Si", 0.625, 0.125, 0.1269], ["Si", 0.875, 0.375, 0.1269], ["Si", 0.625, 0.625, 0.1269], ["Si", 0.875, 0.875, 0.1269], ["Si", 0.0076, 0.999, 0.0822], ["Si", 0.2416, 0.2524, 0.082], ["Si", 0.9988, 0.5013, 0.0832], ["Si", 0.2467, 0.7514, 0.0845], ["Si", 0.499, 0.006, 0.0857], ["Si", 0.7545, 0.2498, 0.0815], ["Si", 0.5013, 0.4977, 0.0868], ["Si", 0.7505, 0.7521, 0.0879], ["Si", 0.1217, 0.3875, 0.0359], ["Si", 0.3719, 0.1232, 0.0417], ["Si", 0.1408, 0.8791, 0.0366], ["Si", 0.3746, 0.6219, 0.0467], ["Si", 0.6252, 0.3847, 0.0415], ["Si", 0.8871, 0.1244, 0.038], ["Si", 0.6364, 0.8854, 0.0477], ["Si", 0.8689, 0.6312, 0.0441], ["Si", 0.0108, 0.2501, 0.9924], ["Si", 0.3174, 0.9583, 0.994], ["Si", 0.9794, 0.7724, 0.0046], ["Si", 0.2809, 0.4956, 0.9964], ["Si", 0.4715, 0.28, 0.0054], ["Si", 0.7743, 0.9749, 0.9998], ["Si", 0.5112, 0.7494, 0.0141], ["Si", 0.7097, 0.5502, 0.0022], ["O", 0.9717, 0.1474, 0.8932], ["O", 0.2149, 0.5272, 0.6909], ["Al", 0.4155, 0.2858, 0.7722], ["Al", 0.9646, 0.5428, 0.5206], ["Al", 0.7178, 0.451, 0.5707], ["O", 0.7154, 0.7183, 0.4671], ["O", 0.926, 0.7325, 0.6116], ["Al", 0.2099, 0.2407, 0.6934], ["O", 0.9216, 0.1388, 0.6925], ["Al", 0.0441, 0.019, 0.5737], ["Si", 0.6093, 0.6444, 0.8514], ["O", 0.5709, 0.9482, 0.6584], ["O", 0.9466, 0.007, 0.618], ["O", 0.523, 0.5373, 0.462], ["Al", 0.0456, 0.6342, 0.7802], ["O", 0.0305, 0.6984, 0.9626], ["O", 0.7114, 0.7932, 0.7457], ["O", 0.3772, 0.9438, 0.8497], ["O", 0.9942, 0.017, 0.7572], ["Al", 0.3545, 0.4651, 0.705], ["O", 0.7248, 0.5364, 0.6213], ["Al", 0.8888, 0.4581, 0.7691], ["Al", 0.2659, 0.3244, 0.5177], ["Si", 0.8194, 0.2264, 0.7239], ["O", 0.3169, 0.9981, 0.9456], ["O", 0.6648, 0.5558, 0.886], ["Al", 0.0187, 0.4709, 0.8654], ["O", 0.904, 0.2934, 0.9601], ["Si", 0.647, 0.0991, 0.4881], ["O", 0.7445, 0.32, 0.6939], ["O", 0.1196, 0.8542, 0.6015], ["O", 0.3621, 0.0118, 0.7545], ["O", 0.3344, 0.53, 0.8712], ["O", 0.7026, 0.223, 0.9043], ["O", 0.025, 0.8632, 0.9024], ["O", 0.5002, 0.1253, 0.6054], ["O", 0.3984, 0.6682, 0.5374], ["O", 0.507, 0.6986, 0.6278], ["O", 0.199, 0.6228, 0.7863], ["O", 0.8739, 0.6614, 0.9005], ["O", 0.9874, 0.9046, 0.5381], ["Al", 0.2821, 0.9442, 0.7157], ["O", 0.3721, 0.2612, 0.5578], ["Al", 0.7137, 0.698, 0.5197], ["O", 0.5047, 0.1043, 0.892], ["O", 0.2615, 0.2585, 0.6438], ["O", 0.9473, 0.2627, 0.6141], ["Al", 0.118, 0.2237, 0.9084], ["O", 0.0961, 0.6119, 0.8898], ["O", 0.3273, 0.3099, 0.7253], ["Al", 0.5828, 0.3209, 0.6959], ["O", 0.3757, 0.3834, 0.9858], ["O", 0.7052, 0.0134, 0.9572], ["Si", 0.0219, 0.0321, 0.7095], ["O", 0.8748, 0.8698, 0.4341], ["O", 0.4601, 0.1739, 0.8081], ["Si", 0.312, 0.6898, 0.7647], ["Si", 0.4229, 0.448, 0.8423], ["Al", 0.9911, 0.8607, 0.6371], ["O", 0.8708, 0.6692, 0.5337], ["O", 0.8735, 0.4234, 0.8888], ["O", 0.8657, 0.362, 0.4363], ["O", 0.2811, 0.7498, 0.8867], ["O", 0.9945, 0.5128, 0.6536], ["Al", 0.7167, 0.0826, 0.7938], ["O", 0.3826, 0.3712, 0.4306], ["O", 0.9768, 0.7769, 0.7821], ["O", 0.5351, 0.5483, 0.8178], ["Al", 0.9952, 0.7543, 0.5597], ["O", 0.3166, 0.9177, 0.6619], ["O", 0.3782, 0.8685, 0.4378], ["Al", 0.5835, 0.5727, 0.652], ["O", 0.7694, 0.509, 0.9573], ["Si", 0.3833, 0.7932, 0.8529], ["Al", 0.9814, 0.2884, 0.5635], ["Al", 0.871, 0.603, 0.6408], ["O", 0.0176, 0.5033, 0.4728], ["Al", 0.7042, 0.8448, 0.7956], ["Al", 0.2583, 0.9339, 0.6098], ["Si", 0.7931, 0.538, 0.9099], ["O", 0.6115, 0.6102, 0.7058], ["O", 0.5289, 0.1787, 0.6835], ["O", 0.4163, 0.8425, 0.9894], ["Al", 0.8748, 0.1431, 0.6366], ["O", 0.0127, 0.0422, 0.462], ["O", 0.7374, 0.1183, 0.7422], ["Al", 0.5664, 0.5296, 0.7594], ["O", 0.8771, 0.8702, 0.9863], ["Al", 0.4416, 0.0166, 0.8], ["Al", 0.4905, 0.7575, 0.5702], ["Al", 0.3519, 0.0455, 0.8964], ["Si", 0.5834, 0.0924, 0.6472], ["O", 0.8236, 0.9528, 0.806], ["Al", 0.057, 0.008, 0.88], ["O", 0.2361, 0.2422, 0.4737], ["O", 0.2307, 0.7019, 0.4691], ["O", 0.8821, 0.4222, 0.5501], ["O", 0.6902, 0.2155, 0.4601], ["O", 0.5692, 0.1557, 0.5266], ["Si", 0.5198, 0.2208, 0.5674], ["O", 0.1663, 0.0791, 0.7044], ["O", 0.886, 0.3047, 0.7597], ["O", 0.2002, 0.099, 0.8848], ["O", 0.0617, 0.962, 0.8293], ["O", 0.5106, 0.7385, 0.8712], ["O", 0.5271, 0.2069, 0.9673], ["O", 0.7045, 0.203, 0.8256], ["O", 0.3962, 0.8726, 0.5914], ["Si", 0.0746, 0.4755, 0.6935], ["O", 0.5464, 0.3711, 0.7485], ["O", 0.7092, 0.7188, 0.8266], ["O", 0.3851, 0.7547, 0.8038], ["Al", 0.5849, 0.2206, 0.8601], ["O", 0.2612, 0.568, 0.9498], ["O", 0.1459, 0.3144, 0.5571], ["Si", 0.7413, 0.6674, 0.7239], ["O", 0.0813, 0.3306, 0.7026], ["O", 0.3213, 0.4752, 0.5139], ["O", 0.6069, 0.3371, 0.5784], ["O", 0.6306, 0.7921, 0.5516], ["O", 0.9754, 0.1371, 0.542], ["O", 0.7505, 0.5499, 0.7594], ["O", 0.7645, 0.0248, 0.5036], ["O", 0.6348, 0.549, 0.5358], ["O", 0.1975, 0.0706, 0.5873], ["Si", 0.0032, 0.7242, 0.9145], ["O", 0.118, 0.3614, 0.882], ["Si", 0.2495, 0.6087, 0.9022], ["Al", 0.4804, 0.5425, 0.5123], ["O", 0.5495, 0.0159, 0.4633], ["Al", 0.2464, 0.6253, 0.5152], ["O", 0.0185, 0.8997, 0.6878], ["O", 0.6056, 0.6544, 0.9883], ["O", 0.1235, 0.2039, 0.9621], ["O", 0.9721, 0.5183, 0.814], ["O", 0.4073, 0.5821, 0.7441], ["Al", 0.8564, 0.2565, 0.9105], ["Al", 0.2439, 0.2284, 0.5932], ["O", 0.0011, 0.5372, 0.7363], ["O", 0.3506, 0.398, 0.8034], ["O", 0.0988, 0.6313, 0.542], ["O", 0.5052, 0.357, 0.8677], ["Al", 0.4588, 0.8512, 0.6436], ["O", 0.7216, 0.1242, 0.6352], ["O", 0.2726, 0.7893, 0.7307], ["Si", 0.9692, 0.9203, 0.7946], ["Al", 0.9213, 0.0242, 0.5048], ["Al", 0.6135, 0.1234, 0.935], ["O", 0.5965, 0.9649, 0.7994], ["O", 0.4908, 0.4452, 0.6704], ["O", 0.8332, 0.6778, 0.6864]]}, "definitions": "The barrier for holes is the channel's valence edge less the insulator's, and that for electrons is the insulator's conduction edge less the channel's. By our own rule, the glass's valence edge passes over one filled level for every 20 anions, which in oxides usually puts it 0.2 to 0.7 eV under the highest, and with nitrogen can put it further. Its conduction edge passes over up to as many empty levels that are spread over fewer than ten atoms.", "run_times": ["r²SCAN and HSE06 on the channel's crystal in our DFT code (8 atoms): 26 s on 16 vCPUs (Intel Xeon).", "melt, quench and vibrations of the glass with PET-MAD, 6 runs (122 atoms): 1,939 to 2,261 s each on 4 vCPUs (AMD EPYC, Intel Xeon).", "r²SCAN relaxation of the glass in our DFT code, 6 runs (122 atoms): 97 to 336 s each on 16 vCPUs (AMD EPYC, Intel Xeon).", "levels of the glass in our DFT code, once with HSE06 and twice with dielectric-dependent PBE0, 6 runs (122 atoms): 254 to 381 s each on 16 vCPUs (Intel Xeon).", "melt and quench of the insulator on the channel with PET-MAD, 10 runs (239 atoms): 559 to 1,452 s each on 16 vCPUs (AMD EPYC, Intel Xeon).", "r²SCAN relaxation of the stack in our DFT code, 10 runs (239 atoms): 75 to 259 s each on 16 vCPUs (AMD EPYC, Intel Xeon)."]}